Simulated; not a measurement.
{"material": "amorphous SiO₂/largely crystalline HfO₂ with an oxide layer of 75% C and 25% Al", "family": "dipole layers between amorphous silica and largely crystalline hafnia", "design": {"dopant": "C", "codopant": "Al", "share": 25}, "added_cations_1e14_per_cm2": {"Al": 1.81, "C": 5.44}, "method": "Learned potentials made this structure. NEP89 quenched the two films, and PET-MAD relaxed them, and then, with every mass set to 25 u, melted the middle of the stack at 5000 K, held it at 3200 K for 4.5 ps, cooled it to 1400 K in 9 ps and then to 100 K, and relaxed it. r²SCAN at 500 eV (PAW, Γ point, dipole correction) then relaxed it for up to 12 steps, towards 0.12 eV/Å. Atoms tagged 0 stayed where the potentials put them, and those tagged 2 moved as one body. The undoped stacks' and crystalline oxides' values were calculated beforehand in the DFT code, with the same PAW files. A threshold shift is the vacuum step of a blank, which is the same stack with a layer of HfO₂, less this stack's. In trials with C alone, no chain of bonds joined the silica to the hafnia in 12 of 16 cells. The shift of such a cell is that of two separate faces with the oxide between them, and not of a bonded gate stack. About half of the carbon was free CO₂.", "check_against_measurements": "This method missed its check: for six elements, differences between mean shifts were 0.32 V off, where 0.25 was allowed and predicting no change gives 0.44. That supports a large change's direction, and not its size. The other quantities are unchecked. Measured with Al alone, in other stacks: +40 mV for each 10¹⁴/cm² (Suarez-Segovia et al., IEEE Electron Device Letters), and +0.12 V for 0.56 nm of its oxide (Zheng et al., IEEE Transactions on Electron Devices, 2022). No measured shift was compared for C.", "limits": "There is no silicon channel, gate metal or fixed charge, and the layer was put at the interface by hand. The potentials have no explicit long-range electrostatics. PET-MAD's energies favour large dipoles more than r²SCAN's do, so it probably exaggerates differences between layers. The slab's free faces can set its gap. The melt's height is fixed by an assumed volume for each oxide, which the added thickness mostly repeats.", "note": "This is one small glass. Its step scatters from glass to glass by 0.6 to 1.2 V, depending on the layer, so only the mean of many is a prediction. A state's shares are as the DFT code divides it among the atoms, and another division would give other shares.", "zero_of_the_shifts": "The blank only adds HfO₂ to HfO₂, which should shift nothing, yet its vacuum step lies 0.26 ± 0.05 V from that of the stack with no layer, for an unknown cause. So the zero of these shifts is unsure by about that much, and those from the blank were mostly more negative than the measured ones.", "threshold_shift_of_all_cells_V": {"mean": -0.354, "standard_error": 0.119, "cells": 121, "mean_from_the_stack_with_no_layer": -0.088}, "r2SCAN": {"vacuum_step_hafnia_less_silica_eV": -1.448, "slab_gap_eV": 4.606, "highest_filled_state_shares": {"Si": 0.0, "O": 0.95, "Hf": 0.05, "C": 0.0, "Al": 0.0}, "lowest_empty_state_shares": {"Si": 0.0, "O": 0.4, "Hf": 0.6, "C": 0.0, "Al": 0.0}, "threshold_shift_V": -0.574, "largest_force_left_eV_per_angstrom": 0.924, "dopants": {"Al": {"effective_coordination_number": 3.56, "oxygen_bond_angstrom": 1.736, "share_of_its_oxygens_on_Si": 0.62, "share_of_its_oxygens_on_Hf": 0.0}, "C": {"effective_coordination_number": 2.32, "oxygen_bond_angstrom": 1.201, "share_of_its_oxygens_on_Si": 0.07, "share_of_its_oxygens_on_Hf": 0.36}}, "Si_O_Si_bridges": 45, "oxygens_on_one_Si": 6, "O_O_bonds": 0}, "structure_from_the_learned_potentials": {"cell_angstrom": [10.5, 10.5, 30.0], "elements": "Si O Si O Si O Si Si O O O Si O Si O O O Si O O O O Si O Si O O O O Si O O O O O O Si Si Si Si Si O O O O O Si O O O O O O O O O Si O O O Si Si O O O Si O Si O O Si Si O O Hf Hf O O Hf O Hf O O O O Hf Hf O Hf O Hf O O Hf O O O O O Hf O Hf O O O O Hf O O O O Hf O O Hf O O Hf Hf O O Hf O Hf Hf O Hf O O O Hf O O O Hf O O O O O O Hf Hf O O C O C O C C O Al O O O C O Al O O O O O O C O", "tags": "01010000111111011111110110011001001011101000011110000010000101001101001012122112212112211222111221112121111122121111221112221212122122122212122211111111111111111111111", "positions_angstrom": [[3.743, 9.258, 7.373], [5.082, 3.956, 11.005], [0.996, 9.025, 6.532], [3.623, 1.832, 10.96], [5.669, 6.847, 7.539], [3.729, 0.395, 7.586], [1.188, 6.043, 6.212], [9.689, 3.949, 5.981], [9.174, 10.313, 10.044], [3.166, 6.881, 12.048], [8.886, 4.381, 13.827], [9.827, 1.308, 9.867], [1.267, 7.5, 10.366], [1.306, 3.465, 10.479], [6.398, 7.084, 8.964], [5.863, 8.245, 12.353], [3.983, 3.014, 13.261], [7.05, 8.973, 11.572], [0.18, 4.545, 10.046], [10.383, 0.264, 12.506], [5.233, 5.463, 13.181], [1.666, 3.271, 12.07], [3.985, 4.706, 6.334], [8.562, 1.749, 13.752], [2.896, 2.191, 12.378], [5.349, 4.508, 5.408], [6.988, 3.467, 7.241], [8.915, 1.92, 11.137], [2.358, 0.746, 12.886], [10.188, 5.199, 8.646], [9.614, 4.097, 7.608], [7.846, 10.074, 12.497], [8.946, 6.193, 8.931], [3.477, 3.138, 6.572], [0.626, 6.168, 12.64], [4.702, 2.614, 8.654], [5.204, 3.96, 12.654], [7.732, 10.221, 9.234], [4.087, 3.097, 10.048], [4.295, 1.884, 7.269], [7.868, 3.182, 14.077], [2.595, 9.152, 6.224], [4.532, 5.652, 7.584], [8.241, 4.316, 5.275], [0.747, 9.041, 8.142], [0.773, 1.993, 10.065], [1.611, 7.246, 11.967], [8.031, 7.832, 10.867], [1.473, 8.691, 12.777], [8.18, 1.117, 6.237], [0.695, 7.567, 5.865], [9.844, 1.242, 8.246], [0.072, 10.287, 6.043], [0.232, 5.026, 5.394], [1.638, 10.012, 10.54], [2.716, 5.594, 5.808], [6.854, 4.629, 6.09], [5.634, 1.477, 6.457], [7.288, 1.22, 8.648], [6.569, 3.25, 13.138], [9.772, 1.103, 6.595], [8.876, 0.854, 12.429], [5.046, 8.304, 7.036], [3.22, 8.6, 8.766], [2.682, 3.879, 9.716], [7.95, 7.446, 9.277], [6.85, 6.189, 6.6], [1.718, 8.777, 9.451], [0.929, 5.877, 7.823], [10.278, 2.436, 5.797], [1.34, 10.179, 12.153], [7.044, 1.832, 7.152], [9.486, 10.12, 19.15], [3.115, 3.087, 22.712], [5.44, 1.189, 19.188], [1.867, 6.579, 24.298], [5.97, 4.834, 24.722], [9.53, 4.84, 21.043], [2.847, 10.08, 20.578], [0.72, 4.83, 24.725], [1.867, 3.081, 24.298], [4.301, 1.285, 20.976], [8.365, 3.081, 22.712], [7.017, 1.525, 20.408], [9.515, 3.058, 19.08], [9.778, 8.329, 23.194], [7.117, 3.082, 24.299], [4.204, 6.644, 19.027], [2.952, 3.075, 20.554], [0.722, 8.33, 24.719], [4.529, 8.333, 23.194], [5.644, 10.083, 22.909], [4.3, 4.885, 20.982], [5.435, 4.992, 19.198], [1.76, 1.321, 20.896], [0.722, 1.332, 24.721], [8.364, 6.584, 22.712], [9.519, 1.332, 21.078], [9.486, 6.568, 19.113], [5.54, 8.335, 19.488], [3.163, 4.835, 24.67], [8.123, 6.561, 20.534], [0.393, 6.578, 22.909], [2.652, 1.385, 16.177], [1.548, 3.006, 19.08], [4.262, 8.338, 21.055], [8.098, 10.102, 20.538], [9.5, 8.326, 21.03], [0.395, 3.082, 22.908], [3.113, 10.081, 22.711], [1.448, 6.648, 19.06], [9.78, 4.83, 23.195], [1.778, 4.821, 20.772], [4.176, 7.777, 14.526], [0.326, 1.324, 19.438], [6.334, 4.238, 17.354], [8.414, 1.335, 24.67], [1.866, 10.08, 24.296], [0.275, 8.344, 19.423], [4.207, 10.038, 19.028], [6.685, 9.975, 18.998], [9.78, 1.332, 23.194], [5.971, 1.332, 24.724], [7.115, 6.582, 24.297], [8.307, 3.099, 20.638], [3.164, 8.332, 24.669], [2.837, 6.591, 20.57], [3.163, 1.333, 24.664], [6.685, 6.692, 19.024], [8.411, 4.833, 24.667], [4.529, 4.833, 23.195], [7.012, 4.642, 20.412], [8.414, 8.332, 24.67], [8.363, 10.083, 22.713], [0.352, 4.842, 19.279], [5.643, 3.082, 22.91], [3.114, 6.582, 22.712], [5.972, 8.334, 24.721], [0.938, 4.22, 15.054], [0.391, 10.081, 22.908], [6.997, 8.337, 20.899], [4.531, 1.332, 23.193], [7.117, 10.082, 24.299], [5.643, 6.584, 22.907], [10.368, 6.048, 15.522], [9.143, 7.924, 16.714], [10.152, 8.373, 17.104], [3.287, 8.164, 15.181], [1.448, 10.082, 19.053], [6.636, 3.12, 16.822], [6.761, 10.362, 15.522], [6.358, 2.001, 17.373], [10.405, 5.21, 13.867], [0.584, 4.735, 17.209], [8.064, 8.851, 8.373], [7.871, 10.307, 15.841], [1.581, 1.38, 16.588], [0.498, 1.35, 17.031], [4.721, 7.019, 12.713], [6.545, 9.868, 10.288], [5.64, 10.393, 15.218], [8.126, 7.53, 16.354], [7.299, 3.107, 15.679], [2.44, 8.531, 15.858], [4.485, 3.088, 19.108], [0.483, 5.001, 15.991], [1.728, 8.348, 20.883]]}, "structure_after_r2SCAN": {"cell_angstrom": [10.5, 10.5, 30.0], "elements": "Si O Si O Si O Si Si O O O Si O Si O O O Si O O O O Si O Si O O O O Si O O O O O O Si Si Si Si Si O O O O O Si O O O O O O O O O Si O O O Si Si O O O Si O Si O O Si Si O O Hf Hf O O Hf O Hf O O O O Hf Hf O Hf O Hf O O Hf O O O O O Hf O Hf O O O O Hf O O O O Hf O O Hf O O Hf Hf O O Hf O Hf Hf O Hf O O O Hf O O O Hf O O O O O O Hf Hf O O C O C O C C O Al O O O C O Al O O O O O O C O", "tags": "01010000111111011111110110011001001011101000011110000010000101001101001012122112212112211222111221112121111122121111221112221212122122122212122211111111111111111111111", "positions_angstrom": [[3.743, 9.258, 7.373], [5.164, 3.932, 10.967], [0.996, 9.025, 6.532], [3.641, 1.847, 10.934], [5.669, 6.847, 7.539], [3.729, 0.395, 7.586], [1.188, 6.043, 6.212], [9.689, 3.949, 5.981], [9.227, 10.299, 10.022], [3.373, 7.004, 11.9], [9.176, 4.292, 13.341], [9.895, 1.293, 9.853], [1.32, 7.51, 10.338], [1.333, 3.472, 10.468], [6.398, 7.084, 8.964], [5.991, 8.263, 12.402], [4.059, 3.026, 13.211], [7.147, 8.972, 11.577], [0.19, 4.531, 10.035], [10.49, 0.243, 12.485], [5.318, 5.452, 13.122], [1.682, 3.245, 12.066], [3.985, 4.706, 6.334], [8.648, 1.719, 13.685], [2.95, 2.196, 12.365], [5.349, 4.508, 5.408], [6.988, 3.467, 7.241], [8.994, 1.896, 11.118], [2.455, 0.74, 12.887], [10.188, 5.199, 8.646], [9.614, 4.097, 7.608], [7.982, 10.031, 12.494], [8.946, 6.193, 8.931], [3.477, 3.138, 6.572], [0.928, 6.096, 12.541], [4.702, 2.614, 8.654], [5.298, 3.947, 12.61], [7.766, 10.23, 9.233], [4.112, 3.118, 10.039], [4.295, 1.884, 7.269], [8.098, 3.225, 13.828], [2.595, 9.152, 6.224], [4.532, 5.652, 7.584], [8.241, 4.316, 5.275], [0.747, 9.041, 8.142], [0.837, 1.995, 10.023], [1.797, 7.262, 11.895], [8.081, 7.824, 10.842], [1.599, 8.677, 12.75], [8.18, 1.117, 6.237], [0.695, 7.567, 5.865], [9.844, 1.242, 8.246], [0.072, 10.287, 6.043], [0.232, 5.026, 5.394], [1.69, 10.027, 10.521], [2.716, 5.594, 5.808], [6.854, 4.629, 6.09], [5.634, 1.477, 6.457], [7.288, 1.22, 8.648], [6.679, 3.258, 13.064], [9.772, 1.103, 6.595], [8.983, 0.812, 12.391], [5.046, 8.304, 7.036], [3.22, 8.6, 8.766], [2.718, 3.929, 9.748], [7.956, 7.448, 9.259], [6.85, 6.189, 6.6], [1.733, 8.792, 9.436], [0.929, 5.877, 7.823], [10.278, 2.436, 5.797], [1.446, 10.166, 12.141], [7.044, 1.832, 7.152], [10.328, 10.356, 18.864], [3.975, 3.349, 22.449], [6.268, 1.452, 18.967], [2.726, 6.841, 24.035], [6.83, 5.095, 24.459], [10.391, 5.097, 20.775], [3.693, 10.337, 20.317], [1.58, 5.092, 24.462], [2.727, 3.343, 24.035], [5.145, 1.533, 20.736], [9.225, 3.342, 22.449], [7.867, 1.795, 20.152], [10.351, 3.318, 18.817], [10.638, 8.591, 22.931], [7.977, 3.343, 24.036], [5.04, 6.903, 18.778], [3.779, 3.332, 20.298], [1.582, 8.592, 24.455], [5.389, 8.595, 22.931], [6.504, 10.345, 22.646], [5.137, 5.155, 20.753], [6.269, 5.262, 19.008], [2.6, 1.579, 20.622], [1.582, 1.593, 24.458], [9.224, 6.846, 22.448], [10.374, 1.587, 20.803], [10.317, 6.824, 18.854], [6.393, 8.602, 19.231], [4.023, 5.096, 24.407], [8.97, 6.826, 20.284], [1.252, 6.84, 22.646], [3.376, 2.0, 15.86], [2.39, 3.261, 18.803], [5.109, 8.602, 20.793], [8.957, 10.366, 20.27], [10.351, 8.587, 20.762], [1.255, 3.343, 22.645], [3.973, 10.342, 22.447], [2.291, 6.897, 18.789], [10.639, 5.091, 22.932], [2.622, 5.077, 20.501], [4.341, 7.798, 14.497], [1.171, 1.578, 19.164], [7.133, 4.492, 17.253], [9.274, 1.597, 24.407], [2.726, 10.342, 24.032], [1.126, 8.597, 19.158], [5.047, 10.307, 18.774], [7.532, 10.25, 18.753], [10.64, 1.594, 22.931], [6.831, 1.593, 24.46], [7.975, 6.844, 24.034], [9.155, 3.36, 20.382], [4.024, 8.593, 24.406], [3.678, 6.853, 20.309], [4.023, 1.595, 24.4], [7.522, 6.949, 18.806], [9.271, 5.094, 24.404], [5.389, 5.094, 22.932], [7.863, 4.904, 20.189], [9.274, 8.594, 24.407], [9.223, 10.345, 22.45], [1.185, 5.096, 19.023], [6.503, 3.344, 22.647], [3.974, 6.844, 22.448], [6.832, 8.596, 24.458], [1.238, 4.127, 14.856], [1.25, 10.342, 22.645], [7.847, 8.612, 20.641], [5.391, 1.593, 22.93], [7.977, 10.344, 24.036], [6.503, 6.845, 22.644], [10.602, 5.921, 15.29], [9.918, 8.101, 16.524], [11.018, 8.437, 16.792], [3.654, 8.515, 15.104], [2.296, 10.337, 18.785], [7.313, 3.4, 16.622], [7.852, 10.416, 15.828], [7.092, 2.259, 17.132], [10.677, 5.051, 13.65], [1.342, 4.978, 16.935], [8.063, 8.859, 8.364], [8.98, 10.648, 15.99], [2.328, 1.841, 16.307], [1.265, 1.63, 16.762], [4.859, 7.031, 12.7], [6.612, 9.885, 10.322], [6.721, 10.154, 15.682], [8.83, 7.839, 16.248], [7.787, 3.5, 15.426], [3.008, 9.191, 15.753], [5.304, 3.347, 18.895], [0.904, 5.008, 15.755], [2.568, 8.605, 20.613]]}, "run_times": ["melt and quench of 2 cells with the learned potential PET-MAD, 64 runs (167 atoms): 2,160 to 5,905 s each on 4 vCPUs (AMD EPYC, Intel Xeon).", "r²SCAN relaxation, 125 runs (167 atoms): 148 to 845 s each on 16 vCPUs (AMD EPYC, Intel Xeon).", "HSE06 single point, 4 runs (167 atoms): 375 to 515 s each on 16 vCPUs (AMD EPYC)."]}